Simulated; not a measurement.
{"formula": "InGa2Cl7", "space_group": "Pna2_1", "property": "orbital make-up of the electronic states", "method": {"name": "r²SCAN+rVV10, with Löwdin's projections of the states", "program": "our DFT code", "known_error": "In our tests on 61 crystals, our DFT code and VASP agreed within 0.05 eV on a centre and 1 point on a share nine times in ten, but another choice of orbitals often changes a share by 10 to 60% of itself, and typically moves a centre by 0.1 eV, or by 0.3 for an early metal's d and 0.7 for a metal's p."}, "notes": ["Our DFT code projects the states on free atoms' orbitals, made orthogonal by Löwdin's method, and our own script averages over energy, so counts and shares are approximate.", "A shell's centre is the mean energy of the middle 80% of its filled states, over all its element's atoms, and its marks are the means around their 10% and 90% points. Its count includes its share of the bonds, so a formally empty shell has one too.", "Energies are from the valence-band top, and states are counted down to −17 eV. A shell may have gaps between its marks, so its centre is a mean and needn't be a level. Weight in a distant band can pull a mark far out, and the centre too.", "The shares of the highest filled and the lowest empty state are means over any states that are degenerate with them. Those within 0.3 eV can differ, since a flatter band nearby can outweigh that state.", "The rest of the states lies in shells that aren't named, such as most elements' outer s, or in no orbital, as between the atoms.", "These states are calculated without spin–orbit coupling, which would split In 5p.", "The remaining notes are on the crystal's structure and ground state.", "The gap of a halide in r²SCAN+rVV10 is typically 25 to 35% too narrow, by our tests."], "structure": {"cell": {"a": 11.675, "b": 8.744, "c": 10.622}, "sites": [["In", "4a", 0.1127, 0.1311, 0], ["Ga", "4a", 0.1108, 0.621, 0.1334], ["Ga", "4a", 0.1769, 0.0725, 0.3758], ["Cl", "4a", 0.0036, 0.8083, 0.1933], ["Cl", "4a", 0.0151, 0.171, 0.3217], ["Cl", "4a", 0.0242, 0.4652, 0.0072], ["Cl", "4a", 0.1616, 0.8674, 0.4906], ["Cl", "4a", 0.2089, 0.5114, 0.2787], ["Cl", "4a", 0.2044, 0.5497, 0.7221], ["Cl", "4a", 0.2441, 0.7492, 0.0107]], "relaxed_in": "r²SCAN+rVV10", "starting_structure": "a calculated one from the Materials Project"}, "values": {"filled_shells": {"In 5s": {"electrons_per_atom": 2.0, "centre_eV": -1.55, "lower_mark_eV": -4.2, "upper_mark_eV": -0.2}, "In 5p": {"electrons_per_atom": 0.7, "centre_eV": null, "lower_mark_eV": null, "upper_mark_eV": -1.8}, "Ga 4s": {"electrons_per_atom": 0.9, "centre_eV": -8.61, "lower_mark_eV": -15.8, "upper_mark_eV": -5.7}, "Ga 4p": {"electrons_per_atom": 1.5, "centre_eV": null, "lower_mark_eV": null, "upper_mark_eV": -2.9}, "Cl 3p": {"electrons_per_atom": 5.4, "centre_eV": -2.51, "lower_mark_eV": -4.8, "upper_mark_eV": -1.4}}, "shares_within_0.3_eV_of_the_valence_band_top_percent": {"In 5s": 56, "Cl 3p": 41, "Ga 4p": 1, "In 5p": 1, "the rest": 1}, "shares_within_0.3_eV_of_the_conduction_band_bottom_percent": {"Ga 4s": 36, "Cl 3p": 26, "In 5p": 23, "Ga 4p": 2, "the rest": 12}, "shares_of_the_highest_filled_state_percent": {"In 5s": 56, "Cl 3p": 42, "In 5p": 1, "the rest": 1}, "shares_of_the_lowest_empty_state_percent": {"Ga 4s": 45, "Cl 3p": 29, "In 5p": 11, "Ga 4p": 2, "In 5s": 1, "the rest": 12}}, "ground_state": {"method": "r²SCAN+rVV10", "program": "our DFT code", "energy_above_hull_meV_per_atom": 0, "magnetic_order": "none"}, "notes_on_the_results": {"notes": ["Part of In 5p lies far down, among the s bands, which pull its lower mark down to −15.3 eV, and can pull its centre too, which comes out at −4.89 eV, so neither is given as a value.", "Part of Ga 4p lies far down, among the s bands, which pull its lower mark down to −15.7 eV, and can pull its centre too, which comes out at −7.84 eV, so neither is given as a value."]}, "run_times": {"this_property": ["Our DFT code, r²SCAN+rVV10 single point with density of states (40 atoms, 3×3×3 k-mesh, 210-point k-mesh for the density of states): 4.2 min on 16 vCPUs (AMD EPYC)."]}}